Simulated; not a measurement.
{"formula": "MgF2", "space_group": "P4_2/mnm", "property": "point defect", "of": {"defect": "Cu on Mg's site"}, "method": {"name": "r²SCAN supercell at one k-point, searched from several starting structures in PBEsol, corrected for its size, and set against HSE06's band edges", "program": "VASP 6.6.1, with our DFT code for the band edges and the permittivity, and pydefect 0.10.1 for the correction", "known_error": "Twenty-four acceptors' levels were 0.26 eV from measured ones on average, and mostly too deep; formation energies were 0.5 eV off for Schottky and Frenkel pairs, nearly all in halides, and a like calculation of neutral oxygen vacancies was 0.8 eV off."}, "notes": ["Charges from +1 to −3 were calculated, in a supercell of 78 atoms whose images lie 9.7 Å apart. There, at one mean-value k-point, away from Γ, VASP relaxed 20 defect structures with PBEsol, and then, with r²SCAN, the best at each charge that the defect held. A relaxation stops, often at its first step in the second functional, once it is predicted to gain under 4 meV more in the first or 8 meV in the second, and that gain is counted. One that runs out of steps may have up to 50 meV left. The size correction (after Kumagai and Oba) uses a static permittivity of 4.6 to 5.4 by axis.", "Each charge's spin was chosen in PBEsol, at a k-point that splits degenerate levels, so a higher one may be the true one. Only the nearest neighbours are listed, so longer bonds may be left out.", "The remaining notes are on the crystal's structure and ground state.", "The gap of a halide in r²SCAN is typically 25 to 35% too narrow, by our tests."], "caution": "Some of these results are doubtful; see the notes after them.", "structure": {"cell": {"a": 4.622, "c": 3.046}, "sites": [["Mg", "2a", 0, 0, 0], ["F", "4f", 0.3029, 0.3029, 0]], "relaxed_in": "r²SCAN", "starting_structure": "a measured one from the Crystallography Open Database"}, "values": {"stable_charges": null, "transition_levels": null, "formation_energy_with_fermi_level_at_valence_band_top_eV": null, "formation_energy_with_fermi_level_in_mid_gap_eV": null}, "ground_state": {"method": "r²SCAN", "program": "our DFT code", "energy_above_hull_meV_per_atom": 0, "magnetic_order": "none"}, "notes_on_the_results": {"notes": ["The band edges are HSE06's, by our DFT code, 9.5 eV apart. Aligned by the mean electrostatic potential, HSE06's valence-band top lies 1.12 eV below r²SCAN's, and its conduction-band bottom 0.31 eV above r²SCAN's, whose gap is 8.04 eV with the supercell's settings. Unless it is said below, a deep level stays put while those edges move, so its depth changes by that edge's shift.", "The defect's levels aren't settled, since at a charge of +1 a run didn't finish or didn't settle.", "The study goes on without counting those runs of the defect, so none of the numbers below is settled. As the Fermi level rises through the gap, the defect's charge goes from +1 to 0, then −1. (+1/0) lies 2.46 eV above the valence-band top and 7.01 eV below the conduction-band bottom. (0/−1) lies 6.43 eV above the valence-band top and 3.04 eV below the conduction-band bottom.", "At a charge of −1, it has 6 F at 2.06 to 2.23 Å, where Mg had 6 F at 1.99 Å. At a charge of 0, with one unpaired electron and 82% of the atoms' spin on one Cu, it has 6 F at 1.93 to 2.07 Å, where Mg had 6 F at 1.99 Å. At a charge of +1, with two unpaired electrons and 60% of the atoms' spin on one Cu, it has 6 F at 1.92 Å, where Mg had 6 F at 1.99 Å.", "Formation energy, not settled: 0.33 eV with the Fermi level in mid-gap (−2.13 eV at the valence-band top and −2.71 eV at the conduction-band bottom), under the conditions of growth that favour the defect most, with chemical potentials, counted from the elements at 0 K, of −3.32 eV for Cu and −9.33 eV for Mg, in equilibrium with solid CuF₂ from the Materials Project. Where the energy is below zero, the defect would form until it had moved the Fermi level.", "At a charge of −1 the defect can capture a hole from the valence-band top, which frees 6.43 eV. Its luminescence isn't settled, since its levels aren't, so these numbers are only for information. The atoms then move, by 1.9 amu^½ Å in mass-weighted distance, and give 1.66 eV to phonons, so the emission peaks at 4.78 eV. Of that relaxation, 0.67 eV is the correction for the cell's size, mostly for the ions' polarisation beyond it. The motion and its forces are only those within the cell. By the forces that set off that motion, the phonons' mean energy is 57 meV, and so the Huang–Rhys factor is 29. That makes the band 0.73 eV wide at half its height in the cold, and 0.81 eV at 300 K. The two states' parabolas cross 3.4 eV up, which is the classical barrier to capture without light. Any error in HSE06's gap passes into these energies.", "At a charge of +1 at least one starting structure didn't settle, or rearranged the whole cell, and is left out. Where Cu has a partly filled d or f shell, its levels are less sure, since r²SCAN misplaces such a shell."]}, "run_times": {"this_property": ["Our DFT code, r²SCAN single point (6 atoms, 128 k-points): 5 s on 4 vCPUs (Intel Xeon).", "Our DFT code, HSE06 single point with band energies (6 atoms, 108 k-points, bands at 3 k-points): 8 s on 16 vCPUs (Intel Xeon).", "Our DFT code, r²SCAN single point with band energies (6 atoms, 490 k-points, bands at 4 k-points): 4 s on 4 vCPUs (AMD EPYC 9R45).", "Our DFT code, r²SCAN DFPT Γ-point phonons, permittivity and Born charges with their ground state (6 atoms, 128 k-points, 128-point k-mesh for the density and further k-points of its own for the field's response): 30 s on 4 vCPUs (Intel Xeon).", "pydefect, finite-size charge corrections, 19 runs: 2 to 3 s each on 4 vCPUs (AMD EPYC), summing to 50 s.", "Its runs, timed or not, include those on the perfect crystal, and any on an element, but not those behind its hull of competing phases."]}}